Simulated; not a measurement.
{"formula": "NiPd2Cu", "space_group": "P4/mmm", "property": "plasma frequency and Fermi velocity", "method": {"name": "r²SCAN", "program": "The DFT code and BoltzTraP2 26.3.1", "known_error": "In our tests on 28 metals, its plasma frequencies missed the measured ones by 13% in the median and were mostly too high, most of all in the magnets Fe and FeSn, at 1.7 and 2.6 times the measured."}, "notes": ["BoltzTraP2 interpolated the bands from 855 irreducible k-points. The sums over the Fermi surface are at 300 K, without spin–orbit coupling. The plasma frequency is Drude's, unscreened. All electrons are taken to have one mean free path λ, which isn't calculated. Correlations that make electrons heavier are left out.", "These are the figures of the magnetic order that is given, and can change much with that order.", "The remaining notes are on the crystal's structure and ground state.", "r²SCAN can give a metal moments that are too large, or that the real one lacks, and can choose the wrong order."], "values": {"plasma_frequency_eV": 6.23, "rms_fermi_velocity_1e5_m_per_s": 5.48, "resistivity_times_mean_free_path_1e-16_ohm_m2": 8.26, "lowest_plasma_frequency_eV": 6.21, "highest_plasma_frequency_eV": 6.26, "resistivity_times_mean_free_path_along_best_axis_1e-16_ohm_m2": 8.2, "resistivity_times_mean_free_path_along_worst_axis_1e-16_ohm_m2": 8.37, "spin_polarisation_of_current_percent": 27}, "structure": {"cell": {"a": 3.885, "c": 3.468}, "sites": [["Ni", "1a", 0, 0, 0], ["Pd", "2e", 0, 0.5, 0.5], ["Cu", "1c", 0.5, 0.5, 0]], "relaxed_in": "r²SCAN", "starting_structure": "a calculated one from the Alexandria database"}, "ground_state": {"method": "r²SCAN", "program": "dft", "energy_above_hull_meV_per_atom": 43, "magnetic_order": "ferromagnetic"}, "notes_on_the_results": {"notes": ["The plasma frequency is 6.21 eV in the ab plane and 6.26 along c, with a root mean square of 6.23.", "The resistivity times λ is 8.20 × 10⁻¹⁶ Ω m² in the ab plane and 8.37 along c, with a harmonic mean of 8.26.", "The mean plasma frequency is 4.95 eV for the majority spin and 3.77 eV for the minority spin, which add in squares. In these sums the two spins have 0.14 and 0.51 states per eV and atom, with root-mean-square velocities of 9.36 and 3.75 × 10⁵ m/s. With one relaxation time, the current's spin polarisation is 27%, in favour of the majority spin."]}, "run_times": {"this_property": ["r²SCAN single point with band energies, 5 runs (4 atoms, 4,056 k-points, spin-polarised): from 7 s (bands at 343 k-points) to 15 s (bands at 855 k-points) on 16 vCPUs (AMD EPYC), summing to 59 s.", "BoltzTraP2, band interpolation and Boltzmann transport, 3 runs (4 atoms, 12 bands): from 26 s (140 irreducible k-points) to 33 s (343 irreducible k-points) on 4 vCPUs (AMD EPYC), summing to 87 s.", "Together these used 22 vCPU-minutes."]}}